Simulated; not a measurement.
{"formula": "La2PtGa", "space_group": "P2_1/m", "property": "relaxed structure and formation energy", "method": {"name": "r²SCAN", "program": "our DFT code", "known_error": "On alloys and other crystals with few anions or none in our tests, it missed measured formation enthalpies by 0.05 eV per atom and volumes by 1.5% on average. Its competing phases and elements may have used any of our builds. Put on one zero, their energies agreed within 0.13 meV per atom in nine of ten, but about one magnetic run in fifty ended in another state."}, "notes": ["A learned potential took the relaxation's first steps, and DFT finished it. No distortion of lower symmetry was looked for, except any that an order of spins or orbitals brings, so the crystal may be unstable against one.", "The values with spin–orbit coupling rest on a further run, with no atom moved. All the others leave it out. In our tests on six compounds, our DFT code and VASP differed by 0.01 eV per atom on average in the coupling's effect on the formation energy.", "The hull is built from a list of measured and predicted phases of these elements, in the same method. Most of those were relaxed by a learned potential and then loosely by DFT, which in a few left the potential's cell as it was.", "In our tests the cohesive energies of 22 transition metals missed by 0.4 eV per atom on average, and a compound carries its elements' errors in proportion.", "The states at the Fermi level are averaged over about 0.1 eV.", "A label such as La1 counts that element's sites, in the structure's order.", "The formation energy is relative to double hcp La, fcc Pt and α-Ga.", "Our list of phases has no other structure of this formula, so none was compared."], "values": {"formation_energy_eV_per_atom": -0.928, "energy_above_hull_meV_per_atom": 54, "cohesive_energy_eV_per_atom": 5.02, "band_gap_eV": 0.0, "states_at_fermi_level_per_eV_per_atom": 0.78, "unenhanced_sommerfeld_coefficient_mJ_per_K2_per_mol_of_atoms": 1.84, "density_g_per_cm3": 8.4, "volume_Å3_per_atom": 26.82, "magnetic_order": "none", "formation_energy_with_spin_orbit_eV_per_atom": -0.917, "band_gap_with_spin_orbit_eV": 0.0, "states_at_fermi_level_with_spin_orbit_per_eV_per_atom": 0.78, "dimensions_of_bonding": 3, "is_polar": false, "nearest_neighbours_Å": {"Pt–Ga": 2.85, "La–Pt": 3.04}, "neighbours": {"La1": "3 Pt (2 at 3.04 and 1 at 3.33 Å), 4 Ga (1 at 3.16, 2 at 3.23 and 1 at 3.26 Å) and 5 La (2 at 3.82, 1 at 3.95 and 2 at 3.97 Å)", "La2": "4 Pt (2 at 3.04, 1 at 3.28 and 1 at 3.32 Å), 3 Ga (1 at 3.18 and 2 at 3.23 Å) and 7 La at 3.84 to 3.97 Å", "Pt": "2 Ga at 2.85 Å and 7 La at 3.04 to 3.33 Å", "Ga": "2 Pt at 2.85 Å (102° apart) and 7 La at 3.16 to 3.26 Å"}, "lowest_mixture_of_other_formulas": [{"formula": "LaGa", "space_group": "Cmcm", "share_of_atoms": 0.5, "formation_energy_eV_per_atom": -0.69, "structure_is_from": "the Materials Project"}, {"formula": "LaPt", "space_group": "Cmcm", "share_of_atoms": 0.5, "formation_energy_eV_per_atom": -1.273, "structure_is_from": "the Materials Project"}], "energy_above_that_mixture_meV_per_atom": 54}, "structure": {"cell": {"a": 6.139, "b": 4.42, "c": 8.486, "beta": 111.26}, "sites": [["La", "2e", 0.1827, 0.25, 0.4117], ["La", "2e", 0.7185, 0.25, 0.9447], ["Pt", "2e", 0.1382, 0.25, 0.7914], ["Ga", "2e", 0.6315, 0.25, 0.2925]], "relaxed_in": "r²SCAN", "before_relaxation": {"source": "a calculated one from the Alexandria database", "space_group": "P2_1/m", "cell": {"a": 6.153, "b": 4.431, "c": 8.419, "beta": 110.48}, "sites": [["La", "2e", 0.1826, 0.25, 0.4112], ["La", "2e", 0.7188, 0.25, 0.9422], ["Pt", "2e", 0.1387, 0.25, 0.7927], ["Ga", "2e", 0.6299, 0.25, 0.2955]]}}, "notes_on_the_results": {"notes": ["No lower state came from starting with parallel or opposed spins."]}, "run_times": {"relaxation_and_ground_state": ["The learned potential PET-MAD, first guess at the structure, which DFT may not use (8 atoms): 14 s on 4 vCPUs (Intel Xeon).", "Our DFT code, r²SCAN single point, 9 runs (8 atoms): from 13 s (160 k-points, light settings) to 35 s (168 k-points, spin-polarised, light settings) on 4 vCPUs (AMD EPYC), summing to 3.5 min.", "Our DFT code, r²SCAN single point, 5 runs: from 12 s (8 atoms, 420 k-points) to 31 s (16 atoms, 80 k-points, spin-polarised, light settings) on 16 vCPUs, summing to 1.8 min.", "Our DFT code, r²SCAN relaxation (8 atoms, 200 k-points, 7 steps): 20 s on 16 vCPUs (AMD EPYC).", "Our DFT code, r²SCAN single point with band energies (8 atoms, 240 k-points, bands at 311 k-points): 19 s on 16 vCPUs (AMD EPYC).", "Our DFT code, r²SCAN single point with density of states (8 atoms, 96 k-points, 768-point k-mesh for the density of states): 18 s on 16 vCPUs (AMD EPYC).", "Our DFT code, r²SCAN+SOC single point with density of states (8 atoms, 96 k-points, 768-point k-mesh for the density of states): 45 s on 16 vCPUs (AMD EPYC).", "Together these used 72 vCPU-minutes."]}}